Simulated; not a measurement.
{"series": "Core levels after adsorption of SiMe2(NMe2)2 on fluorinated crystalline oxides", "what_changes": "the oxide", "about": "These values are gathered from the members' own records, and the series may have further members that aren't given here. A pair of members is compared in the methods that have both. The methods disagree on it if two put it in opposite orders, each by more than any stated margin, and it's otherwise too close to tell if one is within that margin. Signs are counted likewise. A percentage is null where the mean size is within the margin. Agreement between methods doesn't show that they're right.", "quantities": [{"quantity": "Si 2p3/2 binding energy from the clean face's vacuum level, in eV", "methods_and_checks": ["Plane-wave PAW DFT in VASP 6.6.1, as the difference of total energies with and without a core hole, corrected on a surface for the hole's periodic images. Each functional takes the same structure, which r²SCAN+rVV10 in our DFT code relaxed, mostly from a learned potential's proposal. Each element's binding energies are tied to one measured line, so the functionals' agreement on their size shows little, and it's their changes between members that test them. The runs have a frozen core, and on our test molecules r²SCAN's 2p shifts of Al, Si, P and S were on average 6 to 7% larger than all-electron PySCF's, by up to 0.6 eV, and some metals' were off by as large a share or more. A small shift whose initial- and final-state parts nearly cancel can be off by a larger one. A member with unlike atoms of an element gives the sort that its note names. Unless the quantity names an element, that atom can be of another element from one member to the next, as the one that binds comes first. Outside metals each face has its own zero, its vacuum level, so a change of binding energy between faces includes that of their potentials, and spectra wouldn't show it as it stands. Members can differ in their site and coverage, and their own records have the known errors."], "members": [{"member": "α-cristobalite SiO₂(101) with 4.9 F per nm²", "note": "2p3/2 of Si in SiMe2(NMe2)2, bonded to 2 N and 2 C; its sort is unchecked against measurements", "r²SCAN": 107.33, "HSE06": 107.39, "PBEsol": 107.24}, {"member": "fluorinated wurtzite ZnO(10-10), with 11.9 F per nm²", "note": "2p3/2 of Si in SiMe2(NMe2)2, bonded to 2 N and 2 C; its sort is unchecked against measurements", "r²SCAN": 107.7, "HSE06": 107.83, "PBEsol": 107.56}, {"member": "fluorinated monoclinic HfO₂(-111), with 18.3 F per nm²", "note": "2p3/2 of Si in SiMe2(NMe2)2, bonded to 2 N and 2 C; its sort is unchecked against measurements", "r²SCAN": 108.93, "HSE06": 109.05, "PBEsol": 108.8}], "agreement": {"margin": 0.1, "all methods": {"on_each_member's_sign": {"agree": 3, "disagree": 0}, "on_each_pair's_order": {"agree": 3, "disagree": 0}}, "HSE06 against r²SCAN": {"on_each_member's_sign": {"agree": 3, "disagree": 0}, "on_each_pair's_order": {"agree": 3, "disagree": 0}, "mean_difference": 0.103, "mean_absolute_difference_as_percent_of_the_mean_size": 0.1, "mean_absolute_difference_in_changes_between_members_as_percent_of_their_mean_size": 4.4}, "PBEsol against r²SCAN": {"on_each_member's_sign": {"agree": 3, "disagree": 0}, "on_each_pair's_order": {"agree": 3, "disagree": 0}, "mean_difference": -0.12, "mean_absolute_difference_as_percent_of_the_mean_size": 0.1, "mean_absolute_difference_in_changes_between_members_as_percent_of_their_mean_size": 3.1}}}, {"quantity": "shift from free SiMe2(NMe2)2's Si bonded to 2 N and 2 C, in eV", "methods_and_checks": ["Plane-wave PAW DFT in VASP 6.6.1, as the difference of total energies with and without a core hole, corrected on a surface for the hole's periodic images. Each functional takes the same structure, which r²SCAN+rVV10 in our DFT code relaxed, mostly from a learned potential's proposal. Each element's binding energies are tied to one measured line, so the functionals' agreement on their size shows little, and it's their changes between members that test them. The runs have a frozen core, and on our test molecules r²SCAN's 2p shifts of Al, Si, P and S were on average 6 to 7% larger than all-electron PySCF's, by up to 0.6 eV, and some metals' were off by as large a share or more. A small shift whose initial- and final-state parts nearly cancel can be off by a larger one. A member with unlike atoms of an element gives the sort that its note names. Unless the quantity names an element, that atom can be of another element from one member to the next, as the one that binds comes first. Outside metals each face has its own zero, its vacuum level, so a change of binding energy between faces includes that of their potentials, and spectra wouldn't show it as it stands. Members can differ in their site and coverage, and their own records have the known errors."], "members": [{"member": "α-cristobalite SiO₂(101) with 4.9 F per nm²", "note": "2p3/2 of Si in SiMe2(NMe2)2, bonded to 2 N and 2 C; counted from free SiMe2(NMe2)2's Si bonded to 2 N and 2 C; its sort is unchecked against measurements", "r²SCAN": 1.39, "HSE06": 1.42, "PBEsol": 1.34}, {"member": "fluorinated wurtzite ZnO(10-10), with 11.9 F per nm²", "note": "2p3/2 of Si in SiMe2(NMe2)2, bonded to 2 N and 2 C; counted from free SiMe2(NMe2)2's Si bonded to 2 N and 2 C; its sort is unchecked against measurements", "r²SCAN": 1.76, "HSE06": 1.86, "PBEsol": 1.65}, {"member": "fluorinated monoclinic HfO₂(-111), with 18.3 F per nm²", "note": "2p3/2 of Si in SiMe2(NMe2)2, bonded to 2 N and 2 C; counted from free SiMe2(NMe2)2's Si bonded to 2 N and 2 C; its sort is unchecked against measurements", "r²SCAN": 2.99, "HSE06": 3.08, "PBEsol": 2.89}], "agreement": {"margin": 0.1, "all methods": {"on_each_member's_sign": {"agree": 3, "disagree": 0}, "on_each_pair's_order": {"agree": 3, "disagree": 0}}, "HSE06 against r²SCAN": {"on_each_member's_sign": {"agree": 3, "disagree": 0}, "on_each_pair's_order": {"agree": 3, "disagree": 0}, "mean_difference": 0.0733, "mean_absolute_difference_as_percent_of_the_mean_size": 3.6, "mean_absolute_difference_in_changes_between_members_as_percent_of_their_mean_size": 4.4}, "PBEsol against r²SCAN": {"on_each_member's_sign": {"agree": 3, "disagree": 0}, "on_each_pair's_order": {"agree": 3, "disagree": 0}, "mean_difference": -0.0867, "mean_absolute_difference_as_percent_of_the_mean_size": 4.2, "mean_absolute_difference_in_changes_between_members_as_percent_of_their_mean_size": 3.8}}}, {"quantity": "N 1s binding energy from the clean face's vacuum level, in eV", "methods_and_checks": ["Plane-wave PAW DFT in VASP 6.6.1, as the difference of total energies with and without a core hole, corrected on a surface for the hole's periodic images. Each functional takes the same structure, which r²SCAN+rVV10 in our DFT code relaxed, mostly from a learned potential's proposal. Each element's binding energies are tied to one measured line, so the functionals' agreement on their size shows little, and it's their changes between members that test them. The runs have a frozen core, and on our test molecules r²SCAN's 2p shifts of Al, Si, P and S were on average 6 to 7% larger than all-electron PySCF's, by up to 0.6 eV, and some metals' were off by as large a share or more. A small shift whose initial- and final-state parts nearly cancel can be off by a larger one. A member with unlike atoms of an element gives the sort that its note names. Unless the quantity names an element, that atom can be of another element from one member to the next, as the one that binds comes first. Outside metals each face has its own zero, its vacuum level, so a change of binding energy between faces includes that of their potentials, and spectra wouldn't show it as it stands. Members can differ in their site and coverage, and their own records have the known errors."], "members": [{"member": "α-cristobalite SiO₂(101) with 4.9 F per nm²", "note": "1s of N in SiMe2(NMe2)2, bonded to 2 C and Si, and to Si of the surface; its sort is unchecked against measurements", "r²SCAN": 405.66, "HSE06": 405.76, "PBEsol": 405.74}, {"member": "fluorinated wurtzite ZnO(10-10), with 11.9 F per nm²", "note": "1s of N in SiMe2(NMe2)2, bonded to 2 C and Si, and to Zn of the surface; its sort is unchecked against measurements", "r²SCAN": 405.61, "HSE06": 405.76, "PBEsol": 405.65}, {"member": "fluorinated monoclinic HfO₂(-111), with 18.3 F per nm²", "note": "1s of N in SiMe2(NMe2)2, bonded to 2 C and Si, and to Hf of the surface; its sort is unchecked against measurements", "r²SCAN": 406.58, "HSE06": 406.73, "PBEsol": 406.63}], "agreement": {"margin": 0.1, "all methods": {"on_each_member's_sign": {"agree": 3, "disagree": 0}, "on_each_pair's_order": {"agree": 2, "disagree": 0, "too_close_to_tell": 1}}, "HSE06 against r²SCAN": {"on_each_member's_sign": {"agree": 3, "disagree": 0}, "on_each_pair's_order": {"agree": 2, "disagree": 0, "too_close_to_tell": 1}, "mean_difference": 0.133, "mean_absolute_difference_as_percent_of_the_mean_size": 0.0, "mean_absolute_difference_in_changes_between_members_as_percent_of_their_mean_size": 5.2}, "PBEsol against r²SCAN": {"on_each_member's_sign": {"agree": 3, "disagree": 0}, "on_each_pair's_order": {"agree": 2, "disagree": 0, "too_close_to_tell": 1}, "mean_difference": 0.0567, "mean_absolute_difference_as_percent_of_the_mean_size": 0.0, "mean_absolute_difference_in_changes_between_members_as_percent_of_their_mean_size": 4.1}}}, {"quantity": "shift from free SiMe2(NMe2)2's N bonded to 2 C and Si, in eV", "methods_and_checks": ["Plane-wave PAW DFT in VASP 6.6.1, as the difference of total energies with and without a core hole, corrected on a surface for the hole's periodic images. Each functional takes the same structure, which r²SCAN+rVV10 in our DFT code relaxed, mostly from a learned potential's proposal. Each element's binding energies are tied to one measured line, so the functionals' agreement on their size shows little, and it's their changes between members that test them. The runs have a frozen core, and on our test molecules r²SCAN's 2p shifts of Al, Si, P and S were on average 6 to 7% larger than all-electron PySCF's, by up to 0.6 eV, and some metals' were off by as large a share or more. A small shift whose initial- and final-state parts nearly cancel can be off by a larger one. A member with unlike atoms of an element gives the sort that its note names. Unless the quantity names an element, that atom can be of another element from one member to the next, as the one that binds comes first. Outside metals each face has its own zero, its vacuum level, so a change of binding energy between faces includes that of their potentials, and spectra wouldn't show it as it stands. Members can differ in their site and coverage, and their own records have the known errors."], "members": [{"member": "α-cristobalite SiO₂(101) with 4.9 F per nm²", "note": "1s of N in SiMe2(NMe2)2, bonded to 2 C and Si, and to Si of the surface; counted from free SiMe2(NMe2)2's N bonded to 2 C and Si; its sort is unchecked against measurements", "r²SCAN": 2.01, "HSE06": 2.08, "PBEsol": 1.93}, {"member": "fluorinated wurtzite ZnO(10-10), with 11.9 F per nm²", "note": "1s of N in SiMe2(NMe2)2, bonded to 2 C and Si, and to Zn of the surface; counted from free SiMe2(NMe2)2's N bonded to 2 C and Si; its sort is unchecked against measurements", "r²SCAN": 1.95, "HSE06": 2.08, "PBEsol": 1.84}, {"member": "fluorinated monoclinic HfO₂(-111), with 18.3 F per nm²", "note": "1s of N in SiMe2(NMe2)2, bonded to 2 C and Si, and to Hf of the surface; counted from free SiMe2(NMe2)2's N bonded to 2 C and Si; its sort is unchecked against measurements", "r²SCAN": 2.93, "HSE06": 3.05, "PBEsol": 2.82}], "agreement": {"margin": 0.1, "all methods": {"on_each_member's_sign": {"agree": 3, "disagree": 0}, "on_each_pair's_order": {"agree": 2, "disagree": 0, "too_close_to_tell": 1}}, "HSE06 against r²SCAN": {"on_each_member's_sign": {"agree": 3, "disagree": 0}, "on_each_pair's_order": {"agree": 2, "disagree": 0, "too_close_to_tell": 1}, "mean_difference": 0.107, "mean_absolute_difference_as_percent_of_the_mean_size": 4.6, "mean_absolute_difference_in_changes_between_members_as_percent_of_their_mean_size": 6.1}, "PBEsol against r²SCAN": {"on_each_member's_sign": {"agree": 3, "disagree": 0}, "on_each_pair's_order": {"agree": 2, "disagree": 0, "too_close_to_tell": 1}, "mean_difference": -0.1, "mean_absolute_difference_as_percent_of_the_mean_size": 4.4, "mean_absolute_difference_in_changes_between_members_as_percent_of_their_mean_size": 3.1}}}, {"quantity": "C 1s binding energy from the clean face's vacuum level, in eV", "methods_and_checks": ["Plane-wave PAW DFT in VASP 6.6.1, as the difference of total energies with and without a core hole, corrected on a surface for the hole's periodic images. Each functional takes the same structure, which r²SCAN+rVV10 in our DFT code relaxed, mostly from a learned potential's proposal. Each element's binding energies are tied to one measured line, so the functionals' agreement on their size shows little, and it's their changes between members that test them. The runs have a frozen core, and on our test molecules r²SCAN's 2p shifts of Al, Si, P and S were on average 6 to 7% larger than all-electron PySCF's, by up to 0.6 eV, and some metals' were off by as large a share or more. A small shift whose initial- and final-state parts nearly cancel can be off by a larger one. A member with unlike atoms of an element gives the sort that its note names. Unless the quantity names an element, that atom can be of another element from one member to the next, as the one that binds comes first. Outside metals each face has its own zero, its vacuum level, so a change of binding energy between faces includes that of their potentials, and spectra wouldn't show it as it stands. Members can differ in their site and coverage, and their own records have the known errors."], "members": [{"member": "α-cristobalite SiO₂(101) with 4.9 F per nm²", "note": "1s of C in SiMe2(NMe2)2, bonded to 3 H and N; its sort is unchecked against measurements", "r²SCAN": 291.89, "HSE06": 291.93, "PBEsol": 291.81}, {"member": "fluorinated wurtzite ZnO(10-10), with 11.9 F per nm²", "note": "1s of C in SiMe2(NMe2)2, bonded to 3 H and N; its sort is unchecked against measurements", "r²SCAN": 291.87, "HSE06": 291.98, "PBEsol": 291.72}, {"member": "fluorinated monoclinic HfO₂(-111), with 18.3 F per nm²", "note": "1s of C in SiMe2(NMe2)2, bonded to 3 H and N; its sort is unchecked against measurements", "r²SCAN": 292.91, "HSE06": 293.01, "PBEsol": 292.79}], "agreement": {"margin": 0.1, "all methods": {"on_each_member's_sign": {"agree": 3, "disagree": 0}, "on_each_pair's_order": {"agree": 2, "disagree": 0, "too_close_to_tell": 1}}, "HSE06 against r²SCAN": {"on_each_member's_sign": {"agree": 3, "disagree": 0}, "on_each_pair's_order": {"agree": 2, "disagree": 0, "too_close_to_tell": 1}, "mean_difference": 0.0833, "mean_absolute_difference_as_percent_of_the_mean_size": 0.0, "mean_absolute_difference_in_changes_between_members_as_percent_of_their_mean_size": 6.7}, "PBEsol against r²SCAN": {"on_each_member's_sign": {"agree": 3, "disagree": 0}, "on_each_pair's_order": {"agree": 2, "disagree": 0, "too_close_to_tell": 1}, "mean_difference": -0.117, "mean_absolute_difference_as_percent_of_the_mean_size": 0.0, "mean_absolute_difference_in_changes_between_members_as_percent_of_their_mean_size": 6.7}}}, {"quantity": "shift from free SiMe2(NMe2)2's C bonded to 3 H and N, in eV", "methods_and_checks": ["Plane-wave PAW DFT in VASP 6.6.1, as the difference of total energies with and without a core hole, corrected on a surface for the hole's periodic images. Each functional takes the same structure, which r²SCAN+rVV10 in our DFT code relaxed, mostly from a learned potential's proposal. Each element's binding energies are tied to one measured line, so the functionals' agreement on their size shows little, and it's their changes between members that test them. The runs have a frozen core, and on our test molecules r²SCAN's 2p shifts of Al, Si, P and S were on average 6 to 7% larger than all-electron PySCF's, by up to 0.6 eV, and some metals' were off by as large a share or more. A small shift whose initial- and final-state parts nearly cancel can be off by a larger one. A member with unlike atoms of an element gives the sort that its note names. Unless the quantity names an element, that atom can be of another element from one member to the next, as the one that binds comes first. Outside metals each face has its own zero, its vacuum level, so a change of binding energy between faces includes that of their potentials, and spectra wouldn't show it as it stands. Members can differ in their site and coverage, and their own records have the known errors."], "members": [{"member": "α-cristobalite SiO₂(101) with 4.9 F per nm²", "note": "1s of C in SiMe2(NMe2)2, bonded to 3 H and N; counted from free SiMe2(NMe2)2's C bonded to 3 H and N; its sort is unchecked against measurements", "r²SCAN": 0.85, "HSE06": 0.88, "PBEsol": 0.79}, {"member": "fluorinated wurtzite ZnO(10-10), with 11.9 F per nm²", "note": "1s of C in SiMe2(NMe2)2, bonded to 3 H and N; counted from free SiMe2(NMe2)2's C bonded to 3 H and N; its sort is unchecked against measurements", "r²SCAN": 0.83, "HSE06": 0.93, "PBEsol": 0.7}, {"member": "fluorinated monoclinic HfO₂(-111), with 18.3 F per nm²", "note": "1s of C in SiMe2(NMe2)2, bonded to 3 H and N; counted from free SiMe2(NMe2)2's C bonded to 3 H and N; its sort is unchecked against measurements", "r²SCAN": 1.88, "HSE06": 1.96, "PBEsol": 1.77}], "agreement": {"margin": 0.1, "all methods": {"on_each_member's_sign": {"agree": 3, "disagree": 0}, "on_each_pair's_order": {"agree": 2, "disagree": 0, "too_close_to_tell": 1}}, "HSE06 against r²SCAN": {"on_each_member's_sign": {"agree": 3, "disagree": 0}, "on_each_pair's_order": {"agree": 2, "disagree": 0, "too_close_to_tell": 1}, "mean_difference": 0.07, "mean_absolute_difference_as_percent_of_the_mean_size": 5.9, "mean_absolute_difference_in_changes_between_members_as_percent_of_their_mean_size": 6.7}, "PBEsol against r²SCAN": {"on_each_member's_sign": {"agree": 3, "disagree": 0}, "on_each_pair's_order": {"agree": 2, "disagree": 0, "too_close_to_tell": 1}, "mean_difference": -0.1, "mean_absolute_difference_as_percent_of_the_mean_size": 8.4, "mean_absolute_difference_in_changes_between_members_as_percent_of_their_mean_size": 6.7}}}, {"quantity": "shift from free SiMe2(NMe2)2's C bonded to 3 H and Si, in eV", "methods_and_checks": ["Plane-wave PAW DFT in VASP 6.6.1, as the difference of total energies with and without a core hole, corrected on a surface for the hole's periodic images. Each functional takes the same structure, which r²SCAN+rVV10 in our DFT code relaxed, mostly from a learned potential's proposal. Each element's binding energies are tied to one measured line, so the functionals' agreement on their size shows little, and it's their changes between members that test them. The runs have a frozen core, and on our test molecules r²SCAN's 2p shifts of Al, Si, P and S were on average 6 to 7% larger than all-electron PySCF's, by up to 0.6 eV, and some metals' were off by as large a share or more. A small shift whose initial- and final-state parts nearly cancel can be off by a larger one. A member with unlike atoms of an element gives the sort that its note names. Unless the quantity names an element, that atom can be of another element from one member to the next, as the one that binds comes first. Outside metals each face has its own zero, its vacuum level, so a change of binding energy between faces includes that of their potentials, and spectra wouldn't show it as it stands. Members can differ in their site and coverage, and their own records have the known errors."], "members": [{"member": "α-cristobalite SiO₂(101) with 4.9 F per nm²", "note": "1s of C in SiMe2(NMe2)2, bonded to 3 H and Si; counted from free SiMe2(NMe2)2's C bonded to 3 H and Si; its sort is unchecked against measurements", "r²SCAN": 0.98, "HSE06": 0.99, "PBEsol": 0.94}, {"member": "fluorinated wurtzite ZnO(10-10), with 11.9 F per nm²", "note": "1s of C in SiMe2(NMe2)2, bonded to 3 H and Si; counted from free SiMe2(NMe2)2's C bonded to 3 H and Si; its sort is unchecked against measurements", "r²SCAN": 1.4, "HSE06": 1.49, "PBEsol": 1.29}, {"member": "fluorinated monoclinic HfO₂(-111), with 18.3 F per nm²", "note": "1s of C in SiMe2(NMe2)2, bonded to 3 H and Si; counted from free SiMe2(NMe2)2's C bonded to 3 H and Si; its sort is unchecked against measurements", "r²SCAN": 2.53, "HSE06": 2.6, "PBEsol": 2.43}], "agreement": {"margin": 0.1, "all methods": {"on_each_member's_sign": {"agree": 3, "disagree": 0}, "on_each_pair's_order": {"agree": 3, "disagree": 0}}, "HSE06 against r²SCAN": {"on_each_member's_sign": {"agree": 3, "disagree": 0}, "on_each_pair's_order": {"agree": 3, "disagree": 0}, "mean_difference": 0.0567, "mean_absolute_difference_as_percent_of_the_mean_size": 3.5, "mean_absolute_difference_in_changes_between_members_as_percent_of_their_mean_size": 5.2}, "PBEsol against r²SCAN": {"on_each_member's_sign": {"agree": 3, "disagree": 0}, "on_each_pair's_order": {"agree": 3, "disagree": 0}, "mean_difference": -0.0833, "mean_absolute_difference_as_percent_of_the_mean_size": 5.1, "mean_absolute_difference_in_changes_between_members_as_percent_of_their_mean_size": 4.5}}}, {"quantity": "shift from the substrate's own line, of a surface atom that the species has changed, in eV", "methods_and_checks": ["Plane-wave PAW DFT in VASP 6.6.1, as the difference of total energies with and without a core hole, corrected on a surface for the hole's periodic images. Each functional takes the same structure, which r²SCAN+rVV10 in our DFT code relaxed, mostly from a learned potential's proposal. Each element's binding energies are tied to one measured line, so the functionals' agreement on their size shows little, and it's their changes between members that test them. The runs have a frozen core, and on our test molecules r²SCAN's 2p shifts of Al, Si, P and S were on average 6 to 7% larger than all-electron PySCF's, by up to 0.6 eV, and some metals' were off by as large a share or more. A small shift whose initial- and final-state parts nearly cancel can be off by a larger one. A member with unlike atoms of an element gives the sort that its note names. Unless the quantity names an element, that atom can be of another element from one member to the next, as the one that binds comes first. Outside metals each face has its own zero, its vacuum level, so a change of binding energy between faces includes that of their potentials, and spectra wouldn't show it as it stands. Members can differ in their site and coverage, and their own records have the known errors."], "members": [{"member": "α-cristobalite SiO₂(101) with 4.9 F per nm²", "note": "2p3/2 of surface Si bonded to F and 3 O, and to N of the species; its sort is unchecked against measurements", "r²SCAN": -0.34, "HSE06": -0.33, "PBEsol": -0.37}, {"member": "fluorinated wurtzite ZnO(10-10), with 11.9 F per nm²", "note": "2p3/2 of surface Zn bonded to O and 2 F, and to N of the species; its sort is unchecked against measurements", "r²SCAN": -0.05, "HSE06": -0.07, "PBEsol": -0.08}, {"member": "fluorinated monoclinic HfO₂(-111), with 18.3 F per nm²", "note": "4f7/2 of surface Hf bonded to 4 F and O, and to 2 N of the species; its sort is unchecked against measurements", "r²SCAN": 1.12, "HSE06": 1.15, "PBEsol": 1.1}], "agreement": {"margin": 0.1, "all methods": {"on_each_member's_sign": {"agree": 2, "disagree": 0, "too_close_to_tell": 1}, "on_each_pair's_order": {"agree": 3, "disagree": 0}}, "HSE06 against r²SCAN": {"on_each_member's_sign": {"agree": 2, "disagree": 0, "too_close_to_tell": 1}, "on_each_pair's_order": {"agree": 3, "disagree": 0}, "mean_difference": 0.00667, "mean_absolute_difference_as_percent_of_the_mean_size": 4.0, "mean_absolute_difference_in_changes_between_members_as_percent_of_their_mean_size": 3.4}, "PBEsol against r²SCAN": {"on_each_member's_sign": {"agree": 2, "disagree": 0, "too_close_to_tell": 1}, "on_each_pair's_order": {"agree": 3, "disagree": 0}, "mean_difference": -0.0267, "mean_absolute_difference_as_percent_of_the_mean_size": 5.3, "mean_absolute_difference_in_changes_between_members_as_percent_of_their_mean_size": 0.7}}}]}